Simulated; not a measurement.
{"material": "C2/m CoGe(110) on R-3m PtCoO₂(11-20)", "family": "joints between two conductors", "design": {"substrate": "PtCoO2", "film": "CoGe", "fit": 1}, "method": "One abrupt interface between two stoichiometric slabs in vacuum, at 0 K, with the film strained to the substrate. Indices are on the axes of each space group's standard setting. Each crystal was relaxed beforehand in r²SCAN+rVV10 in VASP. The learned potential PET-MAD ranked its faces and endings, and with D3 chose the arrangement, and but for magnetic metals and some other magnets set the film's thinning and inner displacements and each slab's far face, which DFT holds as they are. r²SCAN+rVV10 in our DFT code (PAW, 480 eV, dipole correction) relaxed up to 6 Å on each side of the interface, and the same atoms of each slab alone, for up to three pairs of endings. The values are those of the pair with the highest work of separation less the cost of its two cuts, which is the potential's less what the bare slabs gain in DFT.", "check_against_measurements": {"summary": "The works were compared with published values for 30 pairs. The 6 pairs of solid elements, whose values rest on estimated surface energies, were 0.27 J/m² off (root mean square), but the 24 of a metal on a carbide, nitride or boride, mostly measured as liquid drops and then raised by 28% (the median by which the solid metals' calculated surface energies exceed their liquids' measured surface tensions), were 1.3 J/m² too high on average, and their differences hardly beat predicting none (1.15 against 1.26 J/m²). The work functions of 41 faces, nearly all of elements, were 0.31 eV off, and 0.11 eV too low on average. Works between other compounds, and the distance, are unchecked. About a fifth of the library was added after this comparison: most of its magnets, ordered alloys and semimetals, every crystal of over 24 atoms, and those with Pr, Nd or a noble gas.", "properties": {"work of separation": {"bar": "missed, with an error in a change of 1.18 J/m², against a bar of 0.45 and 1.44 for predicting no change", "least_change_taken_as_resolved": "1.45 J/m²"}, "contact potential": {"bar": "missed, with an error in a change of 0.41 eV, against a bar of 0.30 and 0.82 for predicting no change", "least_change_taken_as_resolved": "0.45 eV"}}}, "warnings": ["Nothing tests how far the two crystals would react in time, or whether this interface could be grown. Other faces, endings or oxygen contents can give very different values."], "caution": "Some of these results are doubtful; see the notes after them.", "substrate": {"formula": "PtCoO2", "space_group": "R-3m", "lattice_lengths_A": [2.815, 2.815, 17.819], "face": "(11-20)", "cells_in_the_ending": 1, "outer_planes_before_relaxing": "PtCoO₂, PtCoO₂ at 1.4 Å, PtCoO₂ at 2.8 Å", "on_the_relaxed_bare_face": "each element's outermost atom lies at a depth of 0.0 Å for O, 0.1 Å for Co and 0.2 Å for Pt", "bare_work_function_eV": 4.86}, "film": {"formula": "CoGe", "space_group": "C2/m", "lattice_lengths_A": [11.555, 3.704, 4.861], "face": "(110)", "cells_in_the_ending": 1, "outer_planes_before_relaxing": "Ge, CoGe at 0.8 Å, Co₂ at 1.5 Å, CoGe at 2.2 Å", "on_the_relaxed_bare_face": "each element's outermost atom lies at a depth of 0.0 Å for Ge and 0.9 Å for Co", "note": "The lattice lengths are the unstrained crystal's, and the bare levels the strained film's.", "bare_work_function_eV": 4.88}, "fit": "2 cells of CoGe(110) on 2 of PtCoO₂(11-20), with [001] along [1-100], in 57.9 Å² and 136 atoms; the film is strained by +1.1% and −1.6% in the plane and +0.3% along its normal", "values": {"work_of_separation_J_per_m2": 2.71, "shortest_distance_across_A": 1.86, "contact_potential_eV": 0.02}, "standard_errors": {}, "definitions": {"work_of_separation_J_per_m2": "The energy to part the interface into two relaxed slabs, with the film still strained.", "shortest_distance_across_A": "The shortest distance between an atom of the substrate and one of the film.", "contact_potential_eV": "The film's work function less the substrate's, on the bare faces that join."}, "search": ["the learned potential PET-MAD, with D3's dispersion, relaxed 30 placings of 3 pairs of endings, and has a work of separation of 2.84 J/m² for this one", "PtCoO₂ ends, before relaxing and in one cell of its face, in PtCoO₂, PtCoO₂ at 1.4 Å, PtCoO₂ at 2.8 Å", "CoGe ends, before relaxing and in one cell of its face, in Ge, CoGe at 0.8 Å, Co₂ at 1.5 Å, CoGe at 2.2 Å"], "other_endings": ["in the same DFT with CoGe ending in CoGe, Co₂ at 0.7 Å, CoGe at 1.4 Å, Ge at 2.2 Å, which ranks 0.28 J/m² behind: contact potential +0.01 eV and work of separation 2.47 J/m², with a bare work function of 4.88 eV for CoGe and Co–O nearest across (its joined cell's furthest atom, of Ge, moved 0.43 Å)", "in the same DFT with CoGe ending in Ge, Ge at 0.5 Å, CoGe at 1.3 Å, Co₂ at 2.0 Å, which ranks 0.50 J/m² behind: contact potential +0.07 eV and work of separation 2.24 J/m², with a bare work function of 4.94 eV for CoGe and Ge–O nearest across (its joined cell's furthest atom, of Ge, moved 1.58 Å; less sure, for a rearranged joined cell)"], "bonding": "shortest distance across 1.86 Å (Co–O, the film's atom first); contacts within 1.17 times their covalent radii and 0.7 Å of both atoms' shortest: Co–O 5.2 per nm² at 1.86–2.23 Å, Ge–O 1.7 per nm² at 1.94 Å, Ge–Co 1.7 per nm² at 2.32 Å, Co–Co 5.2 per nm² at 2.36–2.58 Å, Ge–Pt 10.4 per nm² at 2.44–2.77 Å", "structure": {"cell_A": [[4.876, 0.0, 0.0], [-1.625, 11.88, 0.0], [0.0, 0.0, 40.32]], "symbols": "Co Pt O O Co Pt O O Co Pt O O Co Pt O O Co Pt O O Co Pt O O Co Pt O O Co Pt O O Co Pt O O Co Pt O O Co Pt O O Co Pt O O Co Pt O O Co Pt O O Co Pt O O Co Pt O O Co Pt O O Co Pt O O Ge Co Ge Co Co Ge Co Ge Ge Co Ge Co Co Ge Co Ge Ge Co Ge Co Co Ge Co Ge Ge Co Ge Co Co Ge Co Ge Ge Co Ge Co Co Ge Co Ge Ge Co Ge Co Co Ge Co Ge Ge Co Ge Co Co Ge Co Ge Ge Co Ge Co Co Ge Co Ge", "substrate_atoms": 72, "positions_from_the_learned_potential_A": [[4.88, 0.0, 7.41], [3.25, 2.97, 7.53], [3.18, 4.93, 7.36], [3.33, 1.01, 7.36], [0.81, 11.88, 8.67], [0.81, 2.97, 8.71], [0.78, 4.96, 8.72], [0.84, 0.98, 8.72], [0.0, 0.0, 10.13], [3.25, 2.97, 10.19], [3.25, 4.98, 10.14], [3.25, 0.96, 10.13], [2.44, 0.0, 11.53], [0.81, 2.97, 11.56], [0.81, 4.98, 11.53], [0.81, 0.96, 11.53], [0.0, 0.0, 12.93], [3.25, 2.97, 12.93], [3.25, 4.97, 12.93], [3.25, 0.97, 12.93], [0.81, 11.88, 14.34], [0.81, 2.97, 14.32], [0.81, 4.97, 14.34], [0.82, 0.97, 14.33], [-1.62, 11.88, 15.74], [3.25, 2.97, 15.71], [3.25, 4.98, 15.76], [3.25, 0.96, 15.75], [2.44, 0.0, 17.19], [0.8, 2.97, 17.05], [0.8, 4.98, 17.16], [0.82, 0.97, 17.12], [3.25, 11.87, 18.62], [3.2, 2.9, 18.49], [3.19, 4.93, 18.57], [3.24, 0.94, 18.61], [1.63, 5.94, 7.41], [0.0, 8.91, 7.53], [-0.08, 10.87, 7.36], [0.07, 6.95, 7.36], [-0.81, 5.94, 8.67], [2.44, 8.91, 8.71], [2.41, 10.9, 8.72], [2.47, 6.92, 8.72], [1.63, 5.94, 10.13], [0.0, 8.91, 10.19], [-0.0, 10.92, 10.14], [0.0, 6.9, 10.13], [-0.81, 5.94, 11.53], [2.44, 8.91, 11.56], [2.44, 10.92, 11.53], [2.44, 6.9, 11.53], [1.63, 5.94, 12.93], [0.0, 8.91, 12.93], [0.0, 10.91, 12.93], [0.0, 6.91, 12.93], [4.06, 5.94, 14.35], [2.44, 8.91, 14.34], [2.44, 10.91, 14.34], [2.44, 6.9, 14.34], [1.62, 5.94, 15.76], [0.01, 8.91, 15.71], [0.01, 10.92, 15.74], [-0.01, 6.9, 15.77], [4.05, 5.94, 17.21], [2.45, 8.91, 17.07], [2.44, 10.92, 17.15], [2.44, 6.9, 17.14], [1.58, 5.93, 18.66], [0.08, 8.91, 18.51], [-0.03, 10.9, 18.54], [0.02, 6.91, 18.63], [-0.03, 2.04, 32.96], [3.3, 5.92, 32.07], [0.88, 5.75, 32.05], [2.03, 3.79, 31.49], [-0.39, 3.82, 31.58], [3.19, 1.85, 30.8], [0.77, 1.65, 30.73], [3.26, 5.01, 29.96], [0.79, 3.63, 29.54], [3.29, 6.98, 28.67], [0.84, 6.85, 28.6], [2.04, 4.88, 27.96], [-0.4, 4.87, 27.97], [3.24, 2.9, 27.33], [0.78, 2.76, 27.29], [3.3, 6.18, 26.46], [0.81, 4.7, 25.98], [4.14, 2.18, 25.14], [1.68, 2.04, 25.11], [2.08, 6.0, 24.5], [-0.37, 6.01, 24.48], [3.31, 4.02, 23.83], [0.83, 3.91, 23.72], [4.09, 1.26, 22.86], [0.8, 6.02, 22.56], [4.12, 3.17, 21.58], [1.77, 2.98, 21.81], [2.87, 1.18, 20.58], [0.46, 1.08, 20.88], [3.36, 5.11, 20.5], [0.89, 4.86, 20.65], [0.66, 2.89, 19.47], [-0.84, 7.98, 32.96], [2.48, 11.86, 32.07], [0.07, 11.69, 32.05], [1.21, 9.73, 31.49], [-1.21, 9.76, 31.58], [2.37, 7.79, 30.8], [-0.04, 7.59, 30.73], [2.45, 10.95, 29.96], [-0.03, 9.57, 29.54], [4.1, 1.04, 28.67], [1.65, 0.91, 28.6], [1.22, 10.82, 27.96], [-1.21, 10.81, 27.97], [2.43, 8.84, 27.33], [-0.03, 8.7, 27.29], [4.11, 0.24, 26.46], [-0.0, 10.64, 25.98], [3.33, 8.12, 25.14], [0.87, 7.98, 25.11], [2.89, 0.06, 24.46], [0.45, 0.07, 24.46], [2.47, 9.97, 23.84], [0.01, 9.84, 23.76], [3.33, 7.21, 22.9], [0.09, 11.86, 22.47], [3.26, 9.16, 21.7], [0.8, 8.94, 21.73], [2.06, 7.0, 20.94], [-0.34, 7.16, 20.53], [2.37, 11.0, 20.64], [-0.03, 10.77, 20.4], [2.69, 8.55, 19.46]], "relaxed_positions_A": [[4.88, 0.0, 7.41], [3.25, 2.97, 7.53], [3.18, 4.93, 7.36], [3.33, 1.01, 7.36], [0.81, 11.88, 8.67], [0.81, 2.97, 8.71], [0.78, 4.96, 8.72], [0.84, 0.98, 8.72], [0.0, 0.0, 10.13], [3.25, 2.97, 10.19], [3.25, 4.98, 10.14], [3.25, 0.96, 10.13], [2.44, 0.0, 11.53], [0.81, 2.97, 11.56], [0.81, 4.98, 11.53], [0.81, 0.96, 11.53], [0.0, 0.0, 12.93], [3.25, 2.97, 12.93], [3.25, 4.97, 12.93], [3.25, 0.97, 12.93], [0.81, 11.88, 14.34], [0.81, 2.97, 14.32], [0.81, 4.97, 14.34], [0.81, 0.97, 14.33], [-1.62, 11.89, 15.75], [3.25, 2.98, 15.7], [3.26, 4.98, 15.76], [3.25, 0.97, 15.74], [2.44, 0.02, 17.19], [0.81, 2.98, 17.06], [0.81, 4.99, 17.18], [0.82, 0.99, 17.11], [3.23, 11.89, 18.65], [3.2, 2.9, 18.47], [3.19, 4.94, 18.56], [3.23, 0.95, 18.6], [1.63, 5.94, 7.41], [0.0, 8.91, 7.53], [-0.08, 10.87, 7.36], [0.07, 6.95, 7.36], [-0.81, 5.94, 8.67], [2.44, 8.91, 8.71], [2.41, 10.9, 8.72], [2.47, 6.92, 8.72], [1.63, 5.94, 10.13], [0.0, 8.91, 10.19], [-0.0, 10.92, 10.14], [0.0, 6.9, 10.13], [-0.81, 5.94, 11.53], [2.44, 8.91, 11.56], [2.44, 10.92, 11.53], [2.44, 6.9, 11.53], [1.63, 5.94, 12.93], [0.0, 8.91, 12.93], [0.0, 10.91, 12.93], [0.0, 6.91, 12.93], [4.06, 5.94, 14.35], [2.44, 8.91, 14.33], [2.44, 10.91, 14.34], [2.44, 6.91, 14.34], [1.62, 5.94, 15.76], [0.0, 8.91, 15.71], [0.01, 10.92, 15.74], [-0.01, 6.91, 15.77], [4.05, 5.95, 17.22], [2.44, 8.92, 17.06], [2.45, 10.92, 17.16], [2.44, 6.91, 17.13], [1.59, 5.96, 18.67], [0.07, 8.92, 18.52], [-0.03, 10.93, 18.55], [0.02, 6.92, 18.65], [-0.01, 2.0, 33.01], [3.31, 5.88, 32.12], [0.9, 5.71, 32.1], [2.04, 3.75, 31.54], [-0.38, 3.78, 31.62], [3.2, 1.81, 30.85], [0.79, 1.62, 30.78], [3.28, 4.97, 30.01], [0.8, 3.6, 29.59], [3.31, 6.95, 28.72], [0.86, 6.81, 28.64], [2.05, 4.84, 28.0], [-0.38, 4.83, 28.02], [3.26, 2.86, 27.38], [0.8, 2.73, 27.34], [3.32, 6.15, 26.51], [0.83, 4.66, 26.02], [4.16, 2.14, 25.19], [1.7, 2.01, 25.15], [2.1, 5.96, 24.52], [-0.35, 5.99, 24.53], [3.32, 3.98, 23.89], [0.83, 3.88, 23.78], [4.1, 1.28, 22.91], [0.8, 5.96, 22.58], [4.14, 3.17, 21.58], [1.77, 3.01, 21.84], [2.85, 1.13, 20.79], [0.46, 1.05, 20.94], [3.33, 5.09, 20.49], [0.88, 4.86, 20.63], [0.66, 2.81, 19.49], [-0.82, 7.94, 33.01], [2.5, 11.82, 32.12], [0.09, 11.65, 32.1], [1.23, 9.69, 31.54], [-1.19, 9.72, 31.62], [2.39, 7.75, 30.85], [-0.02, 7.56, 30.78], [2.46, 10.91, 30.01], [-0.01, 9.54, 29.59], [4.12, 1.01, 28.72], [1.67, 0.87, 28.64], [1.24, 10.78, 28.0], [-1.2, 10.77, 28.02], [2.44, 8.8, 27.38], [-0.02, 8.67, 27.34], [4.13, 0.21, 26.51], [0.02, 10.6, 26.02], [3.35, 8.08, 25.19], [0.89, 7.95, 25.15], [2.9, 0.02, 24.5], [0.46, 0.03, 24.49], [2.47, 9.93, 23.88], [0.01, 9.8, 23.81], [3.37, 7.22, 22.92], [0.08, 11.8, 22.5], [3.27, 9.17, 21.69], [0.82, 8.92, 21.77], [2.07, 6.99, 20.99], [-0.37, 7.15, 20.55], [2.38, 11.0, 20.61], [-0.02, 10.74, 20.4], [2.64, 8.53, 19.47]], "largest_force_eV_per_A": 0.067}, "notes_on_the_results": {"warnings": ["The joined cell has rearranged, moving an atom of Ge in CoGe by 1.4 Å, and another search could end elsewhere."]}, "run_times": ["structure search with the learned potential PET-MAD and D3 (136 atoms): 347 s on 16 vCPUs (AMD EPYC).", "r²SCAN+rVV10 relaxation of a slab in our DFT code, 7 runs (64 to 136 atoms): 79 to 996 s each on 16 vCPUs (AMD EPYC, Intel Xeon).", "r²SCAN+rVV10 single point of a slab in our DFT code, 3 runs (136 atoms): 380 to 512 s each on 60 vCPUs (Intel Xeon).", "r²SCAN+rVV10 single point of a slab in our DFT code, 4 runs (64 to 72 atoms): 100 to 311 s each on 16 vCPUs (AMD EPYC, Intel Xeon)."]}